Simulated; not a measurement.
{"material": "Cr(110) on Ga-ended Ti₂GaC(0001) (211 MAX structure)", "family": "metal films on conducting carbides and nitrides", "design": {"metal": "Cr(110)", "substrate": "Ti2GaC(0001):Ga"}, "interface": "Cr(110) on Ga-ended Ti₂GaC(0001) (211 MAX structure)", "metal_structure": "bcc", "model": "A clean film on a clean face, at 0 K. It is strained to a common cell with at least six of its atoms to a layer, and never to a smaller one or a multiple of that, even where the two lattices match, so it usually meets the face at many different sites. The work of adhesion is the work to part them, or twice the metal's surface energy if that is less. The contact angle follows from it by the Young–Dupré equation.", "method": "r²SCAN+rVV10 with PAW at 450 eV, in our DFT code. The learned potential PET-MAD searched for the face's reconstruction and the film's placing, and DFT relaxed the lowest that it found, with the ceramic's lower half held and the film's outer layers rigid. There is no dipole correction. The metal's surface energy is for the film's own strain, by r²SCAN+rVV10 in our DFT code, with its own PAW datasets and a smooth cutoff centred on 480 eV. The crystal was strained in the plane as the film is, and its planes' spacing was relaxed. A slab of eight such planes, with one cell in the plane and so no room to reconstruct, was relaxed, and counted from that crystal. With no strain that method gives 3.13 J/m², against 3.13 at 450 eV in our DFT code. Each material's crystal, the ceramic's surface energy and an insulator's band edges were calculated once beforehand, and aren't among this design's timed runs. The crystals and edges are from our DFT code, and a surface energy whose method isn't given above is from our DFT code.", "check_against_measurements": {"summary": "The work of adhesion was compared with published wetting, mostly read at second hand (Samsonov 1980, Xiao 1996, Nicholas 1998, Frage 2002, and others). Nearly all is of liquid drops, whose works were divided by 0.78, the median ratio of the liquids' measured tensions to the calculated surface energies. Only six pairs on these crystals were scored, too few for a verdict. Changes between Ag, Cu, Co and Ni on TiN were 0.89 J/m² off, against 1.68 for predicting none. The one change of substrate was 2.7 J/m² off, against a single doubtful angle for Co on ZrN, so the least change is supported only for a change of metal. On TiN and TiC, Ag, Cu, Co and Sn came out 0.5 to 1.2 J/m² too high. Pairs that reacted in the laboratory or were disputed were left out, though some are allowed here, such as Co on TiC. The angle was not scored, and the height is unchecked. Those six are all on the rock salt structure. Two that were found later, Cu on Mo₂C and Ag on Ti₂SnC, were missed by 0.1 and 0.2 J/m². The second was calculated to wet fully, so its value is just twice silver's surface energy. The other structures are unchecked, as are films of Sb, Bi and compounds.", "properties": {"work of adhesion": {"bar": "missed, with an error in a change of 1.30 J/m² where at most 0.45 was allowed, on 4 independent changes where 8 were needed", "least_change_taken_as_resolved": "1.5 J/m²"}}}, "warnings": ["This face's ending names its highest atoms, or an ionic crystal's highest cation, which needn't make up its whole outer plane.", "This method makes chromium far too magnetic, with 2.4 to 2.8 μB inside test films and a lattice constant of 2.945 Å in our DFT code, and 2.7 μB and 2.950 Å for the crystal in VASP, against a measured 0.62 μB and 2.884 Å (as quoted by Harris-Lee et al. 2021, arXiv:2103.02532). Held nonmagnetic, in cells of other strains, its surface energy was a quarter higher, and its work to part about 0.1 J/m² higher on three oxides and 1.0 higher on one nitride. So its values needn't be real chromium's.", "The pair was screened for reactions by a potential with no spin, which can miss this metal's."], "caution": "Some of these results are doubtful; see the notes after them.", "work_of_adhesion_J_per_m2": 3.5, "work_to_part_J_per_m2": 3.5, "work_to_part_before_sides_relax_J_per_m2": 3.7, "work_to_part_by_PET_MAD_J_per_m2": 3.95, "given_back_as_sides_relax_J_per_m2": {"film": 0.04, "ceramic": 0.16}, "contact_angle_degrees": 73, "metal_surface_energy_J_per_m2": 2.71, "ceramic_surface_energy_mean_of_both_faces_J_per_m2": 2.48, "first_layer_above_highest_ceramic_atom_angstrom": 2.11, "first_layer_to_nearest_ceramic_atom": {"Cr–Ti": {"least_angstrom": 4.4, "mean_angstrom": 4.5, "film_atoms": 12, "film_atoms_near_the_least": 12, "near_means_within_angstrom": 0.35}, "Cr–C": {"least_angstrom": 5.46, "mean_angstrom": 5.63, "film_atoms": 12, "film_atoms_near_the_least": 12, "near_means_within_angstrom": 0.35}, "Cr–Ga": {"least_angstrom": 2.53, "mean_angstrom": 2.59, "film_atoms": 12, "film_atoms_near_the_least": 12, "near_means_within_angstrom": 0.35}}, "in_the_top_angstrom_of_a_cell_of_the_bare_face": "1 Ga", "area_angstrom2": 81.2, "film_principal_strains": [0.0608, 0.0394], "angle_as_laid_between_film_shortest_in_plane_bond_and_face_shortest_repeat_degrees": 19.1, "k_mesh": [5, 2, 1], "crystals": ["Ti₂GaC is indexed in P63/mmc, with a = 3.061 Å, c = 13.313 Å, as DFT relaxed it. It started from the Materials Project's entry mp-12537, which PET-MAD relaxed first."], "structure_relaxed_by_PET_MAD": {"cell_angstrom": [[0.0, 5.302, 0.0], [-15.306, 0.0, 0.0], [0.0, 0.0, 29.983]], "elements": ["Ti", "Ti", "Ti", "Ti", "Ti", "Ti", "Ti", "Ti", "Ti", "Ti", "C", "C", "C", "C", "C", "C", "C", "C", "C", "C", "Ti", "Ti", "Ti", "Ti", "Ti", "Ti", "Ti", "Ti", "Ti", "Ti", "Ga", "Ga", "Ga", "Ga", "Ga", "Ga", "Ga", "Ga", "Ga", "Ga", "Ti", "Ti", "Ti", "Ti", "Ti", "Ti", "Ti", "Ti", "Ti", "Ti", "C", "C", "C", "C", "C", "C", "C", "C", "C", "C", "Ti", "Ti", "Ti", "Ti", "Ti", "Ti", "Ti", "Ti", "Ti", "Ti", "Ga", "Ga", "Ga", "Ga", "Ga", "Ga", "Ga", "Ga", "Ga", "Ga", "Cr", "Cr", "Cr", "Cr", "Cr", "Cr", "Cr", "Cr", "Cr", "Cr", "Cr", "Cr", "Cr", "Cr", "Cr", "Cr", "Cr", "Cr", "Cr", "Cr", "Cr", "Cr", "Cr", "Cr", "Cr", "Cr", "Cr", "Cr", "Cr", "Cr", "Cr", "Cr", "Cr", "Cr", "Cr", "Cr", "Cr", "Cr", "Cr", "Cr", "Cr", "Cr", "Cr", "Cr", "Cr", "Cr", "Cr", "Cr"], "positions_angstrom": [[-10.715, 0.883, 5.5], [-12.245, 3.534, 5.5], [-7.654, 0.883, 5.5], [-9.184, 3.534, 5.5], [-4.592, 0.883, 5.5], [-6.123, 3.534, 5.5], [-1.531, 0.883, 5.5], [-3.062, 3.534, 5.5], [-13.776, 0.883, 5.5], [-0.001, 3.534, 5.5], [-12.246, 5.302, 6.615], [-13.776, 2.651, 6.615], [-9.185, 5.302, 6.615], [-10.715, 2.651, 6.615], [-6.124, 5.302, 6.615], [-7.654, 2.651, 6.615], [-3.062, 5.302, 6.615], [-4.593, 2.651, 6.615], [-0.001, 5.302, 6.615], [-1.532, 2.651, 6.615], [-12.246, 1.767, 7.781], [-13.776, 4.418, 7.781], [-9.185, 1.767, 7.781], [-10.715, 4.418, 7.781], [-6.124, 1.767, 7.781], [-7.654, 4.418, 7.781], [-3.062, 1.767, 7.781], [-4.593, 4.418, 7.781], [-0.001, 1.767, 7.781], [-1.532, 4.418, 7.781], [-10.714, 0.884, 9.956], [-12.245, 3.535, 9.956], [-7.653, 0.884, 9.956], [-9.184, 3.535, 9.956], [-4.592, 0.884, 9.956], [-6.122, 3.535, 9.956], [-1.531, 0.884, 9.956], [-3.061, 3.535, 9.956], [-13.775, 0.884, 9.956], [0.0, 3.535, 9.956], [-12.241, 1.774, 12.136], [-13.779, 4.426, 12.14], [-9.176, 1.752, 12.155], [-10.698, 4.422, 12.143], [-6.126, 1.775, 12.14], [-7.662, 4.421, 12.152], [-3.046, 1.771, 12.143], [-4.588, 4.425, 12.136], [-0.009, 1.77, 12.152], [-1.524, 4.402, 12.155], [-12.246, 5.318, 13.263], [-13.772, 2.671, 13.267], [-9.176, 5.303, 13.325], [-10.713, 2.631, 13.282], [-6.119, 5.322, 13.267], [-7.649, 2.63, 13.298], [-3.06, 5.282, 13.282], [-4.593, 2.667, 13.263], [0.004, 5.281, 13.298], [-1.523, 2.652, 13.325], [-10.734, 0.861, 14.457], [-12.22, 3.573, 14.396], [-7.616, 0.862, 14.486], [-9.192, 3.494, 14.412], [-4.567, 0.922, 14.396], [-6.141, 3.581, 14.406], [-1.539, 0.843, 14.412], [-3.081, 3.512, 14.457], [-13.794, 0.93, 14.406], [-15.269, 3.513, 14.486], [-12.985, 2.398, 16.705], [-13.071, 5.016, 16.65], [-9.24, 1.685, 16.632], [-10.55, 4.316, 16.67], [-5.418, 2.365, 16.65], [-7.876, 4.085, 16.724], [-2.897, 1.666, 16.67], [-5.332, 5.05, 16.705], [-0.222, 1.434, 16.724], [-1.587, 4.336, 16.632], [-6.792, 4.727, 18.857], [-4.314, 6.416, 18.719], [-9.338, 8.311, 18.727], [-14.566, 4.566, 18.655], [-11.853, 6.368, 18.648], [-17.032, 8.15, 18.717], [-6.913, 7.217, 18.655], [-4.2, 3.716, 18.648], [-9.379, 5.5, 18.717], [-14.445, 7.378, 18.857], [-11.967, 3.765, 18.719], [-16.992, 5.66, 18.727], [-8.116, 6.44, 20.525], [-5.539, 8.193, 20.493], [-10.642, 4.668, 20.543], [-15.756, 6.419, 20.555], [-13.14, 8.23, 20.544], [-18.305, 4.656, 20.504], [-5.487, 5.579, 20.544], [-18.295, 7.319, 20.543], [-8.103, 3.768, 20.555], [-13.192, 5.542, 20.493], [-10.652, 7.307, 20.504], [-15.769, 3.789, 20.525], [-6.821, 4.665, 22.401], [-4.27, 6.433, 22.401], [-9.372, 8.2, 22.401], [-14.474, 4.665, 22.401], [-11.922, 6.433, 22.401], [-17.024, 8.2, 22.401], [-6.82, 7.316, 22.401], [-4.27, 3.782, 22.401], [-9.372, 5.549, 22.401], [-14.474, 7.316, 22.401], [-11.922, 3.782, 22.401], [-17.024, 5.549, 22.401], [-8.096, 6.433, 24.483], [-5.545, 8.2, 24.483], [-10.647, 4.665, 24.483], [-15.749, 6.433, 24.483], [-13.198, 8.2, 24.483], [-18.3, 4.665, 24.483], [-5.545, 5.549, 24.483], [-18.3, 7.316, 24.483], [-8.096, 3.782, 24.483], [-13.198, 5.549, 24.483], [-10.647, 7.316, 24.483], [-15.749, 3.782, 24.483]]}, "structure_relaxed_by_DFT": {"cell_angstrom": [[0.0, 5.302, 0.0], [-15.306, 0.0, 0.0], [0.0, 0.0, 29.983]], "elements": ["Ti", "Ti", "Ti", "Ti", "Ti", "Ti", "Ti", "Ti", "Ti", "Ti", "C", "C", "C", "C", "C", "C", "C", "C", "C", "C", "Ti", "Ti", "Ti", "Ti", "Ti", "Ti", "Ti", "Ti", "Ti", "Ti", "Ga", "Ga", "Ga", "Ga", "Ga", "Ga", "Ga", "Ga", "Ga", "Ga", "Ti", "Ti", "Ti", "Ti", "Ti", "Ti", "Ti", "Ti", "Ti", "Ti", "C", "C", "C", "C", "C", "C", "C", "C", "C", "C", "Ti", "Ti", "Ti", "Ti", "Ti", "Ti", "Ti", "Ti", "Ti", "Ti", "Ga", "Ga", "Ga", "Ga", "Ga", "Ga", "Ga", "Ga", "Ga", "Ga", "Cr", "Cr", "Cr", "Cr", "Cr", "Cr", "Cr", "Cr", "Cr", "Cr", "Cr", "Cr", "Cr", "Cr", "Cr", "Cr", "Cr", "Cr", "Cr", "Cr", "Cr", "Cr", "Cr", "Cr", "Cr", "Cr", "Cr", "Cr", "Cr", "Cr", "Cr", "Cr", "Cr", "Cr", "Cr", "Cr", "Cr", "Cr", "Cr", "Cr", "Cr", "Cr", "Cr", "Cr", "Cr", "Cr", "Cr", "Cr"], "positions_angstrom": [[-10.715, 0.883, 5.5], [-12.245, 3.534, 5.5], [-7.654, 0.883, 5.5], [-9.184, 3.534, 5.5], [-4.592, 0.883, 5.5], [-6.123, 3.534, 5.5], [-1.531, 0.883, 5.5], [-3.062, 3.534, 5.5], [-13.776, 0.883, 5.5], [-0.001, 3.534, 5.5], [-12.246, 5.302, 6.615], [-13.776, 2.651, 6.615], [-9.185, 5.302, 6.615], [-10.715, 2.651, 6.615], [-6.124, 5.302, 6.615], [-7.654, 2.651, 6.615], [-3.062, 5.302, 6.615], [-4.593, 2.651, 6.615], [-0.001, 5.302, 6.615], [-1.532, 2.651, 6.615], [-12.246, 1.767, 7.781], [-13.776, 4.418, 7.781], [-9.185, 1.767, 7.781], [-10.715, 4.418, 7.781], [-6.124, 1.767, 7.781], [-7.654, 4.418, 7.781], [-3.062, 1.767, 7.781], [-4.593, 4.418, 7.781], [-0.001, 1.767, 7.781], [-1.532, 4.418, 7.781], [-10.714, 0.884, 9.956], [-12.245, 3.535, 9.956], [-7.653, 0.884, 9.956], [-9.184, 3.535, 9.956], [-4.592, 0.884, 9.956], [-6.122, 3.535, 9.956], [-1.531, 0.884, 9.956], [-3.061, 3.535, 9.956], [-13.775, 0.884, 9.956], [0.0, 3.535, 9.956], [-12.252, 1.773, 12.124], [-13.786, 4.413, 12.139], [-9.172, 1.751, 12.142], [-10.699, 4.426, 12.125], [-6.134, 1.762, 12.139], [-7.653, 4.418, 12.151], [-3.046, 1.775, 12.125], [-4.6, 4.424, 12.124], [0.0, 1.767, 12.152], [-1.519, 4.402, 12.141], [-12.253, 5.308, 13.243], [-13.782, 2.663, 13.292], [-9.172, 5.306, 13.308], [-10.706, 2.641, 13.246], [-6.129, 5.314, 13.292], [-7.652, 2.628, 13.292], [-3.054, 5.292, 13.246], [-4.6, 2.656, 13.243], [0.001, 5.279, 13.291], [-1.519, 2.654, 13.308], [-10.749, 0.876, 14.416], [-12.204, 3.551, 14.38], [-7.643, 0.879, 14.502], [-9.187, 3.512, 14.406], [-4.551, 0.899, 14.38], [-6.129, 3.539, 14.412], [-1.535, 0.86, 14.406], [-3.096, 3.527, 14.414], [-13.782, 0.889, 14.413], [-15.297, 3.531, 14.501], [-12.526, 2.096, 16.563], [-13.176, 4.661, 16.588], [-9.597, 1.836, 16.59], [-10.452, 4.529, 16.629], [-5.52, 2.011, 16.588], [-7.715, 3.878, 16.67], [-2.797, 1.881, 16.629], [-4.876, 4.748, 16.563], [-0.063, 1.225, 16.67], [-1.946, 4.485, 16.591], [-6.564, 4.82, 18.785], [-4.146, 6.445, 18.758], [-9.188, 8.357, 18.795], [-14.328, 4.841, 18.834], [-11.66, 6.422, 18.759], [-16.756, 8.307, 18.753], [-6.673, 7.494, 18.834], [-4.006, 3.773, 18.759], [-9.102, 5.655, 18.752], [-14.219, 7.47, 18.787], [-11.8, 3.792, 18.759], [-16.841, 5.705, 18.794], [-7.903, 6.549, 20.837], [-5.332, 8.293, 20.832], [-10.442, 4.753, 20.83], [-15.553, 6.556, 20.848], [-12.989, 8.292, 20.844], [-18.095, 4.755, 20.823], [-5.336, 5.641, 20.844], [-18.095, 7.404, 20.83], [-7.9, 3.906, 20.848], [-12.985, 5.641, 20.833], [-10.442, 7.406, 20.823], [-15.556, 3.898, 20.837], [-6.619, 4.767, 22.886], [-4.068, 6.534, 22.886], [-9.17, 8.302, 22.886], [-14.272, 4.767, 22.886], [-11.721, 6.534, 22.886], [-16.823, 8.302, 22.886], [-6.619, 7.418, 22.887], [-4.068, 3.883, 22.887], [-9.17, 5.65, 22.887], [-14.272, 7.418, 22.887], [-11.721, 3.883, 22.887], [-16.823, 5.65, 22.887], [-7.895, 6.534, 24.969], [-5.344, 8.302, 24.969], [-10.446, 4.767, 24.969], [-15.548, 6.534, 24.969], [-12.997, 8.302, 24.969], [-18.099, 4.767, 24.969], [-5.344, 5.65, 24.969], [-18.098, 7.418, 24.969], [-7.895, 3.883, 24.969], [-12.997, 5.65, 24.969], [-10.446, 7.418, 24.969], [-15.548, 3.883, 24.969]]}, "notes_on_the_results": {"warnings": ["Some of the ceramic's atoms have moments in the joined cell, so its bare slab was relaxed with spin too, from those moments. That lowered it by 0.38 J/m², with moments that ended at up to 0.42 μB. The work to part allows for this, though only roughly, since the two cells' moments needn't be arranged alike. The ceramic's surface energy doesn't.", "To fit the cell, the film's area is enlarged by over 5%. The metal's surface energy is that strained film's. The comparison with measurements used unstrained ones, so it doesn't test this one.", "The work to part, the contact angle and any cap on the work of adhesion are the strained film's too. A thick film or a drop would shed the strain, and its values would need a less strained cell."]}, "run_times": ["search of a film's placings with PET-MAD (128 atoms): 107 s on 16 vCPUs (AMD EPYC).", "r²SCAN+rVV10 relaxation of a slab in our DFT code, 2 runs (128 atoms): 729 to 1,987 s each on 60 vCPUs (AMD EPYC).", "r²SCAN+rVV10 relaxation of a slab in our DFT code, 5 runs (48 to 80 atoms): 41 to 1,481 s each on 16 vCPUs (AMD EPYC, Intel Xeon).", "r²SCAN+rVV10 relaxation of a metal's crystal and slab in our DFT code, 2 runs (16 atoms): 45 to 181 s each on 16 vCPUs (AMD EPYC, Intel Xeon)."]}